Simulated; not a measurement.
{"formula": "Y4BiP2", "space_group": "Cmcm", "property": "magnetic moments under pressure", "method": {"name": "r²SCAN+rVV10, from cells of slightly less and more volume with the shape and atoms relaxed, at 0 K", "program": "dft", "known_error": "In our tests of r²SCAN on three strongly magnetic metals, the net moment's fall with pressure was within 12% of the measured one in two of them, but three times too small in YFe₂, and in 29 crystals whose d ln m/d ln V was 1 or more, another meta-GGA found no magnetic order in half, and typically differed by a factor of two in the rest."}, "notes": ["The values leave out spin–orbit coupling."], "caution": "The crystal's structure or ground state is in some doubt; see the notes after the results.", "structure": {"cell": {"a": 4.109, "b": 13.203, "c": 13.525}, "sites": [["Y", "4a", 0, 0, 0], ["Y", "4c", 0, 0.4338, 0.25], ["Y", "8f", 0, 0.2633, 0.6149], ["Bi", "4c", 0, 0.109, 0.25], ["P", "8f", 0, 0.3667, 0.059]], "relaxed_in": "r²SCAN+rVV10", "starting_structure": "a calculated one from the Alexandria database"}, "values": {"log_moment_slope_with_log_volume": -4.68, "hydrostatic_bulk_modulus_GPa": 74.8}, "ground_state": {"method": "r²SCAN+rVV10", "program": "dft", "energy_above_hull_meV_per_atom": 14, "magnetic_order": "ferromagnetic", "kind_of_order_is_decided_in_this_method": false}, "notes_on_the_results": {"notes": ["With 2% less and more volume (steps of 0.02 in ln V), and the shape and atoms relaxed, in the same magnetic order, the pressure changes by +1.56 and −1.43 GPa, which is a bulk modulus of 74.8 GPa. Each 1% of volume changes a by 0.30%, b by 0.35% and c by 0.35%.", "The integral of the spin density's size, which is 0.09 μB per atom, changes by +7.45% when squeezed and by −11.26% when stretched, so d ln m/d ln V is −4.68. The net moment changes by +0.043 and −0.065 μB per formula unit.", "The remaining notes are on the crystal's structure and ground state.", "The magnetic order is undecided, since the lowest states are too close to rank with confidence. DFT often gives a metal weak moments that the real one lacks, so this one's may not be real."]}, "run_times": {"this_property": ["r²SCAN+rVV10 relaxation in a fixed cell, 6 runs (14 atoms, 240 k-points, spin-polarised): from 95 s to 3.5 min (both of those: 4 steps) on 16 vCPUs (Intel Xeon), summing to 15 min."]}}